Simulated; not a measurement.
{"formula": "TiRu", "space_group": "Pm-3m", "property": "surface energy and work function", "of": {"face": "(1 0 0)", "terminations": ["Ru, with Ti at 1.53 Å beneath it as cut", "Ti, with Ru at 1.53 Å beneath it as cut"]}, "method": {"name": "r²SCAN on a slab", "program": "dft", "known_error": "In our r²SCAN tests, work functions were 0.2 eV too low on average and up to 0.7 (37 faces of 16 crystals), and five elements' mean surface energies within 21% of measurement; compounds' are untested."}, "notes": ["The surface stress is rough: in our test on one face of a metal, it went from 0.8 to 1.9 N/m with the mesh and the thickness.", "The cut breaks 42.5 Ti–Ru (2.66 Å), 10.6 Ru–Ru (3.07 Å) and 10.6 Ti–Ti (3.07 Å) bonds per nm², for the two new faces together.", "The slab's two sides differ, so its energy and stress are their means, and any pair of numbers is in the order of the terminations.", "The slab is bare and stoichiometric. A learned potential (PET-OMat) chose its cut and starting positions, from which r²SCAN relaxed it, with its middle held. A reconstruction may have been missed, and no other thickness was tried."], "values": {"mean_surface_energy_J_per_m2": 3.2, "work_function_eV": [3.84, 3.97], "mean_tensile_surface_stress_averaged_over_directions_N_per_m": 2.0, "outer_atoms_move_out_from_slab_middle_A": [{"Ru": -0.23}, {"Ti": -0.09}]}, "structure": {"cell": {"a": 3.066}, "sites": [["Ti", "1a", 0, 0, 0], ["Ru", "1b", 0.5, 0.5, 0.5]], "relaxed_in": "r²SCAN", "starting_structure": "a measured one from the Crystallography Open Database", "slab": {"atoms": 10, "thickness_A": 15.3, "surface_cell": {"a": 3.07, "b": 3.07, "gamma": 90.0}}}, "ground_state": {"method": "r²SCAN", "program": "dft", "energy_above_hull_meV_per_atom": 0, "magnetic_order": "none"}, "notes_on_the_results": {"notes": ["Another cut of this face gives 2.98 J/m²."]}, "run_times": {"this_property": ["The learned potential PET-OMat, screening and relaxations of candidate slabs, 3 runs (at most 112 atoms): from 20 s (1 face) to 29 s (7 faces) on 16 vCPUs (Intel Xeon), summing to 75 s.", "r²SCAN relaxation in a fixed cell, 5 runs (cell with vacuum): from 24 s (10 atoms, 144 k-points, 4 steps) to 3.7 min (36 atoms, 45 k-points, 8 steps) on 16 vCPUs (AMD EPYC), summing to 7.6 min.", "r²SCAN single point, 4 runs (cell with vacuum): from 12 s (20 atoms, 169 k-points) to 2.8 min (36 atoms, 104 k-points) on 16 vCPUs, summing to 3.8 min.", "r²SCAN single point, 6 runs: from 6 s (2 atoms, 7,128 k-points) to 44 s (4 atoms, 3,848 k-points) on 4 vCPUs (AMD EPYC), summing to 2.3 min.", "Together these used 3.5 vCPU-hours.", "These runs were for 5 cuts of its faces together."]}}